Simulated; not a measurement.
{"formula": "PdAg", "space_group": "C2/m", "property": "orbital make-up of the electronic states", "method": {"name": "r²SCAN, with Löwdin's projections of the states", "program": "our DFT code", "known_error": "In our tests on 61 crystals, our DFT code and VASP agreed within 0.05 eV on a centre and 1 point on a share nine times in ten, but another choice of orbitals often changes a share by 10 to 60% of itself, and typically moves a centre by 0.1 eV, or by 0.3 for an early metal's d and 0.7 for a metal's p."}, "notes": ["Our DFT code projects the states on free atoms' orbitals, made orthogonal by Löwdin's method, and our own script averages over energy, so counts and shares are approximate.", "A shell's centre is the mean energy of the middle 80% of its filled states, over all its element's atoms, and its marks are the means around their 10% and 90% points. Its count includes its share of the bonds, so a formally empty shell has one too.", "Energies are from the Fermi level, and states are counted down to −12 eV. A shell may have gaps between its marks, so its centre is a mean and needn't be a level. Weight in a distant band can pull a mark far out, and the centre too.", "Densities of states are of both spins, and are converged to about 5%, except beside narrow peaks and in dips. Those at the Fermi level are averaged over about 0.1 eV, so beside a steep edge they take in its tail.", "The rest of the states lies in shells that aren't named, such as most elements' outer s, or in no orbital, as between the atoms. Most metals' empty p shells aren't projected on, so their neighbours' counts and shares take in part of that weight."], "structure": {"cell": {"a": 9.372, "b": 2.842, "c": 4.886, "beta": 100.36}, "sites": [["Pd", "4i", 0.1273, 0, 0.3782], ["Ag", "4i", 0.377, 0, 0.1278]], "relaxed_in": "r²SCAN", "starting_structure": "a calculated one from the Alexandria database"}, "values": {"filled_shells": {"Pd 4d": {"electrons_per_atom": 9.5, "centre_eV": -2.0, "lower_mark_eV": -4.3, "upper_mark_eV": -0.6}, "Ag 4d": {"electrons_per_atom": 9.8, "centre_eV": -4.3, "lower_mark_eV": -5.5, "upper_mark_eV": -2.3}}, "states_at_the_fermi_level_per_eV_per_atom": 0.35, "mean_states_per_eV_per_atom_in_ranges_from_the_fermi_level": {"−1.5 to 0 eV": 1.43, "−0.3 to 0 eV": 0.67, "0 to 0.3 eV": 0.29, "0 to 1.5 eV": 0.27}, "shares_at_the_fermi_level_percent": {"Pd 4d": 63, "Ag 4d": 6, "the rest": 31}, "states_at_the_fermi_level_per_eV_per_atom_of_its_element": {"Pd 4d": 0.45, "Ag 4d": 0.044}}, "ground_state": {"method": "r²SCAN", "program": "our DFT code", "energy_above_hull_meV_per_atom": 8, "magnetic_order": "none"}, "notes_on_the_results": {"notes": ["Within 1.5 eV of the Fermi level the density of states, per eV and atom and averaged over about 0.1 eV, is highest (1.84) at the lower end of that range. Within 1.5 eV of the Fermi level it is lowest (0.25) at the upper end of that range.", "The remaining notes are on the crystal's structure and ground state.", "The crystal lies 8 meV per atom above another structure of this formula, one from the Materials Project in space group R-3m."]}, "run_times": {"this_property": ["Our DFT code, r²SCAN single point with density of states (4 atoms, 1,352 k-points, 8,064-point k-mesh for the density of states): 34 s on 16 vCPUs (Intel Xeon)."]}}